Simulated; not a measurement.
{"fragment": "AlH(CH3)2", "formula": "AlC2H7", "covered_by": "CH3CH(CH3)O*, 5 in the cell, or 3.7 a nm²", "face": "γ-TiAl(110)", "about": "Part of a network of reactions for the thermal atomic layer deposition of TiAl on itself. The slab was cut from the crystal at rev-vdW-DF2's lattice (a = 2.808, c = 4.064 Å), and is 8.4 Å thick, with its lowest 57% of atoms held and Al outermost. Its indices are those of the usual four-atom cell, whose a is √2 times that one. In rev-vdW-DF2 it had the lowest surface energy, by only 1 to 3%, of 8 endings of 5 low-index faces that aren't polar, each in its smallest cell, at chemical potentials midway between those of the film's equilibria with its two neighbouring solids. In rev-vdW-DF2's tests of this slab with Cl, CO and an adatom, a finer k-mesh than the energies' moved an energy of adsorption by up to 0.02 eV (1.3%), a wider cell (where the site was the same) by 0.02 eV (1.4%), and more held layers by 0.09 eV (6.0%), where the percentages are of those energies' mean size. The film is taken to be this form of the crystal, though it may grow in another, or be amorphous. The clean slab has no moment in rev-vdW-DF2, but r²SCAN+rVV10 has a magnetic state that is 5 meV an atom lower, which isn't used.", "method": "Plane-wave PAW DFT in our DFT code. rev-vdW-DF2 made the structures and vibrations, from starts that learned potentials proposed, and r²SCAN+rVV10, optB88-vdW and RPBE are single points on those structures. optB88-vdW is close kin to rev-vdW-DF2, so their agreement shows little. RPBE has no dispersion, so it binds large fragments too weakly, to the slab and to each other. A star marks what is adsorbed. Energies are electronic, with no zero-point energy unless they say so. PET-MAD ran with D3 dispersion. The slab is Al48Ti36, with its lowest 48 atoms held, in a cell of 1.37 nm² by 30 Å, with a dipole correction. Its k-mesh is 2×2 shifted for structures and 3×3 for energies, which are extrapolated from a Gaussian smearing of 0.2 eV. Each energy had a search for lower electronic states. rev-vdW-DF2's also tested for a magnet, and the other methods have spin only where it found one. In a bond or a structure the slab's atoms are marked (s) and the layer's (l), and z is from the slab's highest atom under the layer alone. Atoms count as bonded within 1.22 times the sum of their covalent radii plus 0.1 Å, and hollows of different stacking aren't told apart. Wavenumbers are with the slab held still, so by the reduced mass the stretch of a bond to one of its atoms is too low, by up to about half where that atom is much the lighter. The layer is held still too, so the stretch of a heavy atom's bond to one of its light atoms can be several times too low. The layer's copies are spectators, and whatever the equation names is added to them. Every structure has that same count, which stay whole on the slab but are arranged anew, and its energy is taken against the layer alone, as its own search arranged it, which needn't be the lowest way. What is added can squeeze the spectators into the rest of a small cell, which can cost more than on a wide face at this coverage. Only a metal atom that is added, bare or in a complex, may bond to spectators, and not if one of its ligands is their like. Any other bond to one counts as another species, and so as another step. Whether such a layer would form, or last at a process's temperature, isn't tested here.", "the_layer_alone_in_rev-vdW-DF2": {"copies_by_their_bonds": {"O to 2 Al": 5}}, "known_errors": ["Against 9 binding energies of H, O and small molecules on Ru, Rh and Ir, derived from measurements, the mean absolute error was 0.33 eV (29% of the mean size) in rev-vdW-DF2, 0.49 (43%) in r²SCAN+rVV10, 0.33 (29%) in optB88-vdW and 0.29 (25%) in RPBE. In rev-vdW-DF2, all of them were too strong. RPBE's error is mostly that of NH₃ and two alkanes, which it binds too weakly or not at all. In rev-vdW-DF2, 7 differences between them of over 0.2 eV (0.61 on average) were 25% off, and 100% had the right sign. So rev-vdW-DF2 missed our pass mark (0.2 eV and 25%, with differences under 50% off and 85% right in sign). Trends between faces are barely tested. No measured case had a halogen, a precursor or a large ligand, or was on Mo or a compound.", "In all 26 whole reactions that were checked against tabulated enthalpies (of metal halides, carbonyls and RuO₄), all four methods put the way from the gaseous precursor to the film too far uphill, by a mean 1.6 to 1.9 eV a molecule (47% to 57% of the mean size). Their spread doesn't show this error, and how it's shared among the steps is unknown.", "That check is of clean faces. Among spectators only two values were checked, water's binding among O on Ru and CO's barrier to burning among O on Rh (with 0.44 of a layer, against the measured 0.5), and the mean absolute error was 0.18 eV (20% of the mean size) in rev-vdW-DF2, 0.33 (37%) in r²SCAN+rVV10, 0.18 (21%) in optB88-vdW and 0.27 (30%) in RPBE. These are too few for a pass.", "A lower arrangement may exist. A fragment that is no step's reactant has seldom had such a start.", "Of 161 random states and tops on covered faces, a search twice as long from another seed found one lower by over 0.1 eV for 29 (18%), by 1.12 eV at most, and only a higher one for 25. It found one for 1 of the 2 that had none.", "In 14 random cases with no spin in the narrower cells, VASP's r²SCAN+rVV10 gave the saddles' heights over their two ends within 0.008 eV of this program's on average (1.0% of their mean size), and 0.04 eV at worst."], "search": "The learned potential PET-MAD relaxed 56 starts, and then 64 changes to the lowest. The starts brought the free molecule down onto the layer or into a hole in it, or took its poses from the clean face, so a lower form may lie behind a barrier. Some were set aside, as it broke up (1 start). Another learned potential relaxed the lowest again. DFT relaxed 7 of the proposed structures.", "reaction": "AlH(CH3)2(g) → AlH(CH3)2*", "its_energy_eV": {"covered": {"rev-vdW-DF2": -1.4, "r²SCAN+rVV10": -1.61, "optB88-vdW": -1.58, "RPBE": -0.23, "range": "1.38 eV, 115% of their mean size (0.21 eV without RPBE)", "signs": "agree"}, "clean": {"rev-vdW-DF2": -1.58, "r²SCAN+rVV10": -1.81, "optB88-vdW": -1.5, "RPBE": -0.85}}, "rise_from_the_clean_face_eV": {"rev-vdW-DF2": 0.19, "r²SCAN+rVV10": 0.2, "optB88-vdW": -0.08, "RPBE": 0.61, "range": "0.69 eV, 256% of their mean size (0.28 eV without RPBE)", "signs": "differ"}, "in_rev-vdW-DF2": {"bonded": "Al to 1 Al; H to 1 Al; Al to a spectator's O", "bonded_on_the_clean_face": "Al to 2 Al and 2 Ti; C to 1 Al; H to 1 Al and 1 Ti", "bonds_to_the_slab_Å": {"Al1–Al(s)": [3.14], "H10–Al(s)": [1.73]}, "own_bonds_Å": {"Al1–C2": 1.99, "Al1–C6": 1.98, "Al1–H10": 1.67}, "bader_charge_e": -0.03, "bader_charges_e": {"Al1": 2.33, "C2": -0.67, "C6": -0.69}, "work_function_eV": {"the_layer_alone": 2.9, "with_it": 3.27}, "wavenumbers_cm-1": "75 91 104 138 154 179 204 237 313 492 553 584 631 653 670 695 946 1161 1184 1393 1396 1412 1415 1790 2903 2919 2970 2981 2983 2995", "to_the_nearest_spectators_Å": ["Al1–O(l) 1.87", "H8–H(l) 2.48", "H3–H(l) 2.58"], "structure_Å": "Al1 0.00 0.00 2.98; C2 -1.14 -0.80 4.41; H3 -2.08 -1.19 4.00; H4 -0.59 -1.66 4.83; H5 -1.39 -0.15 5.26; C6 1.94 0.15 3.33; H7 2.39 1.00 2.78; H8 2.50 -0.75 3.03; H9 2.14 0.30 4.41; H10 -0.36 -1.06 1.73; Al(s) -0.62 -0.91 0.03; O(l) -0.64 1.59 2.22; H(l) 4.21 -2.40 2.33; H(l) -4.51 -0.37 3.72"}, "notes": ["AlH(CH3)2* is bound differently on the clean face (Al to 2 Al and 2 Ti; C to 1 Al; H to 1 Al and 1 Ti), so the two faces' values are of unlike states."], "doubts": ["Some of these results are doubtful; see the notes after them."], "notes_on_the_results": {"doubts": ["In rev-vdW-DF2 2 of 7 starts of AlH(CH3)2* didn't stay as they were. The lowest of those became Al(CH3)* + CH3* + H*, 0.03 eV above the given state, which may be short-lived."]}, "run_times": ["a search for a fragment's layers with the learned potential PET-MAD (216 atoms): 9,014 s on 16 vCPUs (AMD EPYC).", "anneals by molecular dynamics, and relaxations with a learned potential, and not DFT (139 atoms): 135 s on one shared H100.", "relaxations with a learned potential, and not DFT, 2 runs (139 to 149 atoms): 1 to 2 s each on one shared H100.", "rev-vdW-DF2 relaxation of a slab in our DFT code, 12 runs (139 to 149 atoms): 194 to 1,144 s each on 16 vCPUs (AMD EPYC, Intel Xeon).", "rev-vdW-DF2 single point on a slab in our DFT code, with a search for lower electronic states, 6 runs (139 to 149 atoms): 36 to 886 s each on 16 vCPUs (AMD EPYC, Intel Xeon).", "a search for a fragment's poses with the learned potential PET-MAD (94 atoms): 965 s on 16 vCPUs (AMD EPYC).", "a search for a fragment's poses among spectators with the learned potential PET-MAD (149 atoms): 1,704 s on 16 vCPUs (AMD EPYC).", "r²SCAN+rVV10 single point on a slab in our DFT code, with a search for lower electronic states, 4 runs (139 to 149 atoms): 156 to 468 s each on 16 vCPUs (AMD EPYC, Intel Xeon).", "optB88-vdW single point on a slab in our DFT code, with a search for lower electronic states, 4 runs (139 to 149 atoms): 68 to 126 s each on 16 vCPUs (AMD EPYC, Intel Xeon).", "RPBE single point on a slab in our DFT code, with a search for lower electronic states, 4 runs (139 to 149 atoms): 46 to 66 s each on 16 vCPUs (AMD EPYC).", "rev-vdW-DF2 force constants of an adsorbate by finite differences in our DFT code, 2 runs (149 atoms): 570 to 1,404 s each on 16 vCPUs (AMD EPYC, Intel Xeon).", "rev-vdW-DF2 relaxation with a molecule's height held in our DFT code, with the learned potential PET-MAD choosing the steps, 2 runs (149 atoms): 182 to 193 s each on 16 vCPUs (AMD EPYC)."]}